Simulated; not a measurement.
{"material": "amorphous Si₉₂Al₈ oxide", "family": "silicate glasses and oxynitrides", "design": {"base": "Si", "second": "Al", "second_percent": 8, "third": null, "third_percent": 0, "fourth": null, "fourth_percent": 0, "nitrogen": 0}, "nominal_atomic_percent": {"Al": 2.7, "O": 66.22, "Si": 31.08}, "method": "One cell of this glass, which learned potentials quenched from the melt and DFT then relaxed. One cell's values scatter about the glass's. Springs kept the hot anions from pairing. So fast a quench leaves more disorder than a real glass has, and the composition may really crystallise or unmix. VASP then calculated the cells in r²SCAN+rVV10 at one k-point, without spin. A cell counts as relaxed if no force is over 0.15 eV/Å. A learned potential proposes how the ions follow a strain or a field, and directions in which it slides are pinned. That can leave one cell's modulus a fifth too high. The moduli are Voigt's averages, an upper bound. Neighbours are counted within 1.32 times the cation's usual distance to its three nearest anions, and their means are over the cations. The mean bond length averages each kind of bond's median. The formation energy is from the elements' crystals and molecules, whose runs had their own cutoff and k-meshes, with no correction. The electrons' responses are plain r²SCAN's. The spectrum is of independent electrons on a finer mesh, with the empty bands raised by HSE06's shift. Tauc's line is fitted where α is 30,000 to 200,000 per cm, and no gap is given where it ends well below the cells' lowest transitions. The index is at 633 nm, from ε∞ in a finite field, with that spectrum's dispersion.", "check_against_measurements": {"summary": "Against measurements on dense films and bulk glasses of oxides and oxynitrides, this method's mean error, and its root-mean-square error in a change, were: density 1% low and 5% (45 cases); Young's modulus 18% low and 21% (29 cases); index 1% high and 3% (34 cases); dielectric constant κ 3% low and 37% (76 cases); Tauc gap 13% low and 23% (31 cases, and 1 with no value). Over amorphous materials of all sorts, they were 1% high and 2% for 50 bond lengths, and 1% high and 13% for 53 coordination numbers. No formation energy or thermal conductivity was compared.", "properties": {"density": {"bar": "met", "least_change_taken_as_resolved": "12%"}, "Young's modulus": {"bar": "missed, with an error in a change of 21% (23% among films), against a bar of 11% and 64% for predicting no change", "least_change_taken_as_resolved": "26%"}, "refractive index": {"bar": "missed, with an error in a change of 4.1% among films, against a bar of 3.5% and 19% for predicting no change", "least_change_taken_as_resolved": "7%"}, "dielectric constant κ": {"bar": "missed, with an error in a change of 37% (45% among films), against a bar of 15% and 90% for predicting no change", "least_change_taken_as_resolved": "57%"}, "Tauc gap": {"bar": "missed, with an error in a change of 23%, against a bar of 9% and 39% for predicting no change", "least_change_taken_as_resolved": "26%"}, "mean bond length": {"bar": "missed, with an error in a change of 2.7% among films, against a bar of 2% and 22% for predicting no change", "least_change_taken_as_resolved": "4%"}, "mean coordination number": {"bar": "missed, with an error in a change of 13% (15% among films), against a bar of 10% and 69% for predicting no change", "least_change_taken_as_resolved": "17%"}}}, "atoms_in_the_cell": {"Al": 4, "O": 66, "Si": 30}, "density_g_per_cm3": 2.368, "youngs_modulus_gpa": 75.519, "mean_coordination": 4.0, "mean_bond_length_angstrom": 1.633, "formation_energy_ev_per_atom": -2.988, "static_dielectric_constant": 4.127, "refractive_index": 1.495, "tauc_gap_ev": 7.479, "bulk_modulus_gpa": 38.118, "shear_modulus_gpa": 32.279, "electronic_dielectric_constant": 2.212, "hse06_gap_between_levels_at_gamma_ev": 6.942, "failures": [], "structure_from_the_learned_potential": {"cubic_cell_side_angstrom": 11.234, "positions_angstrom": {"Al": [[10.361, 8.305, 7.712], [4.34, 9.457, 10.143], [8.508, 0.263, 2.775], [9.549, 5.994, 8.601]], "O": [[5.905, 9.661, 10.847], [3.98, 1.028, 0.48], [5.664, 1.788, 4.617], [1.273, 6.632, 3.153], [4.238, 3.784, 3.018], [6.376, 10.799, 6.689], [10.098, 4.855, 7.454], [6.581, 7.496, 9.415], [2.403, 10.665, 1.852], [6.411, 7.45, 6.718], [4.358, 6.729, 8.105], [3.187, 3.487, 0.719], [9.685, 7.846, 3.387], [3.108, 6.255, 1.352], [1.987, 9.72, 7.195], [0.415, 9.263, 2.47], [8.731, 0.486, 6.035], [6.863, 4.803, 0.412], [8.213, 9.075, 5.745], [4.198, 9.621, 5.772], [9.361, 2.421, 8.224], [3.794, 6.133, 3.932], [9.452, 1.356, 3.723], [3.037, 8.444, 2.815], [5.805, 2.759, 7.09], [1.338, 7.548, 11.044], [4.888, 2.547, 9.822], [9.005, 0.387, 9.99], [8.759, 5.382, 9.957], [7.022, 7.464, 0.763], [4.71, 0.1, 2.885], [1.526, 4.091, 2.935], [7.14, 10.848, 4.143], [1.901, 10.005, 4.511], [9.77, 9.848, 8.141], [8.877, 7.258, 7.475], [7.865, 2.903, 5.358], [8.397, 9.099, 10.322], [3.907, 7.914, 10.714], [10.379, 5.244, 3.784], [5.736, 4.45, 4.976], [1.922, 5.981, 7.697], [0.684, 3.09, 8.004], [2.349, 2.264, 9.912], [8.326, 2.856, 10.573], [0.106, 7.543, 6.547], [1.177, 0.587, 8.408], [8.248, 6.484, 4.973], [9.198, 10.098, 2.071], [3.961, 4.223, 8.092], [10.381, 2.65, 5.868], [2.668, 1.81, 2.659], [2.483, 7.642, 5.677], [10.965, 2.047, 10.215], [1.196, 5.305, 5.36], [2.887, 5.614, 10.058], [6.57, 4.285, 9.05], [8.405, 5.818, 2.323], [10.617, 7.336, 9.292], [10.926, 9.662, 10.419], [3.863, 0.227, 7.615], [7.08, 1.144, 2.261], [10.187, 7.836, 0.83], [5.027, 9.206, 8.268], [5.913, 5.835, 2.618], [2.919, 10.315, 9.711]], "Si": [[4.883, 10.35, 7.035], [6.965, 8.461, 10.711], [2.601, 9.243, 5.758], [6.066, 0.754, 3.437], [2.847, 6.859, 2.833], [5.309, 3.421, 8.502], [7.649, 10.588, 5.713], [3.261, 5.613, 8.491], [7.931, 7.524, 6.161], [7.043, 6.003, 1.481], [2.851, 3.372, 2.314], [0.759, 5.24, 3.801], [6.259, 3.001, 5.538], [9.129, 1.866, 5.207], [4.975, 5.053, 3.662], [2.807, 6.851, 11.105], [9.39, 1.939, 9.771], [3.474, 0.602, 1.962], [10.143, 8.796, 2.164], [1.897, 9.592, 2.931], [0.979, 2.01, 9.165], [10.442, 3.305, 7.353], [9.186, 6.334, 3.624], [11.092, 8.067, 10.738], [1.388, 6.609, 6.31], [5.646, 7.638, 8.128], [7.626, 4.312, 10.305], [2.449, 10.854, 8.286], [9.502, 10.119, 9.71], [3.636, 2.369, 10.853]]}}, "structure_relaxed_by_dft": {"cubic_cell_side_angstrom": 11.206, "positions_angstrom": {"Al": [[10.333, 8.295, 7.678], [4.327, 9.441, 10.128], [8.491, 0.267, 2.741], [9.531, 5.987, 8.581]], "O": [[5.887, 9.654, 10.832], [3.985, 1.01, 0.475], [5.653, 1.781, 4.597], [1.261, 6.613, 3.153], [4.235, 3.773, 3.02], [6.366, 10.779, 6.679], [10.078, 4.86, 7.422], [6.561, 7.483, 9.4], [2.386, 10.628, 1.833], [6.385, 7.435, 6.702], [4.333, 6.715, 8.083], [3.194, 3.47, 0.719], [9.646, 7.811, 3.374], [3.105, 6.228, 1.361], [1.976, 9.69, 7.19], [0.404, 9.226, 2.463], [8.733, 0.483, 6.018], [6.811, 4.808, 0.399], [8.199, 9.049, 5.724], [4.188, 9.604, 5.76], [9.346, 2.429, 8.197], [3.776, 6.112, 3.946], [9.436, 1.35, 3.695], [3.03, 8.423, 2.817], [5.804, 2.734, 7.07], [1.341, 7.513, 11.018], [4.893, 2.537, 9.793], [8.984, 0.397, 9.965], [8.741, 5.38, 9.938], [7.012, 7.461, 0.777], [4.698, 0.074, 2.88], [1.524, 4.074, 2.922], [7.131, 10.825, 4.129], [1.883, 9.983, 4.505], [9.743, 9.834, 8.113], [8.849, 7.244, 7.462], [7.863, 2.893, 5.341], [8.382, 9.082, 10.299], [3.905, 7.893, 10.688], [10.346, 5.213, 3.781], [5.736, 4.443, 4.975], [1.897, 5.968, 7.693], [0.698, 3.1, 7.988], [2.356, 2.252, 9.885], [8.286, 2.858, 10.545], [0.089, 7.527, 6.504], [1.148, 0.586, 8.394], [8.216, 6.451, 4.966], [9.161, 10.062, 2.044], [3.948, 4.204, 8.055], [10.383, 2.646, 5.843], [2.672, 1.792, 2.656], [2.478, 7.616, 5.669], [10.935, 2.07, 10.202], [1.195, 5.277, 5.351], [2.894, 5.581, 10.041], [6.551, 4.298, 9.01], [8.375, 5.776, 2.315], [10.6, 7.326, 9.255], [10.91, 9.644, 10.395], [3.841, 0.245, 7.601], [7.059, 1.145, 2.237], [10.159, 7.799, 0.817], [5.005, 9.193, 8.258], [5.884, 5.841, 2.618], [2.907, 10.301, 9.701]], "Si": [[4.868, 10.338, 7.025], [6.948, 8.453, 10.693], [2.591, 9.219, 5.749], [6.052, 0.746, 3.417], [2.839, 6.839, 2.838], [5.301, 3.411, 8.469], [7.639, 10.566, 5.699], [3.245, 5.591, 8.468], [7.906, 7.502, 6.147], [7.014, 5.995, 1.48], [2.852, 3.355, 2.312], [0.752, 5.214, 3.794], [6.257, 2.987, 5.521], [9.131, 1.859, 5.184], [4.965, 5.045, 3.668], [2.812, 6.822, 11.083], [9.362, 1.951, 9.748], [3.468, 0.581, 1.953], [10.106, 8.76, 2.15], [1.881, 9.566, 2.925], [0.976, 2.015, 9.15], [10.431, 3.31, 7.324], [9.151, 6.298, 3.617], [11.074, 8.045, 10.706], [1.376, 6.587, 6.296], [5.621, 7.623, 8.114], [7.595, 4.319, 10.275], [2.43, 10.834, 8.275], [9.484, 10.102, 9.686], [3.643, 2.354, 10.823]]}}, "run_times": ["melt and quench on the learned potential PET-MAD-S 1.6 (with VASP's single points, to correct its pressure), 6 runs (98 to 101 atoms): 4,566 to 6,691 s each on 4 vCPUs (AMD EPYC).", "r²SCAN+rVV10 relaxation in VASP, 6 runs (98 to 101 atoms): 237 to 413 s each on 16 vCPUs (AMD EPYC, Intel Xeon).", "r²SCAN response to a field in VASP, 4 runs (98 to 101 atoms): 972 to 2,317 s each on 16 vCPUs (AMD EPYC).", "r²SCAN response to a field in VASP (again, by damped steps, as the Born charges had missed their sum rule), 4 runs (98 to 101 atoms): 1,485 to 3,186 s each on 16 vCPUs (AMD EPYC).", "r²SCAN+rVV10 force constants in VASP, 4 runs (98 to 101 atoms): 339 to 681 s each on 16 vCPUs (AMD EPYC, Intel Xeon).", "r²SCAN+rVV10 elastic constants in VASP, 6 runs (98 to 101 atoms): 630 to 1,342 s each on 16 vCPUs (AMD EPYC, Intel Xeon).", "HSE06 levels in VASP, 4 runs (98 to 101 atoms): 115 to 207 s each on 16 vCPUs (AMD EPYC).", "r²SCAN optical spectrum in VASP, 4 runs (98 to 101 atoms): 418 to 1,076 s each on 16 vCPUs (AMD EPYC)."]}